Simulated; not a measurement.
{"molecule": "AlF2I", "what": "The cross section and rate for the ionisation of difluoroiodoaluminium by electrons, with its polarisability, in the gas", "formula": "AlF2I", "about": "Each species is calculated as one molecule in vacuum, in its lowest form found. Molecules are chosen to fill series, and some have never been made.", "series": ["The ions of MF2I, in the gas", "The ions of AlIX2, in the gas", "The ions of AlF2X, in the gas", "The ions of AlFₙI, in the gas", "The ions of AlF₃₋ₙIₙ, in the gas"], "method": {"structure": "The lowest form found of the neutral, a singlet, from starts that the learned potential OrbMol-v2 proposed. It was relaxed in ωB97X-D3(BJ), in PySCF.", "cross_section": "The binary-encounter-Bethe (BEB) model of Kim and Rudd (Phys. Rev. A 50, 3954), a formula with no fitted constant, on the binding and kinetic energies of Hartree–Fock orbitals from PySCF 2.15.1. Those are in def2-TZVP. The level with the largest share (92%) of the orbital that ωB97X-D3(BJ)'s ion lacks is moved to ωB97M-V's vertical ionisation energy, as is any that lies above that, and the others keep Hartree–Fock's energies, which are often too deep. The rates depend strongly on those levels, so they're rougher than the peak. It's the total over all the ions that a collision gives, but leaves out excitation followed by autoionisation. Orbitals of like energies are listed together. Atoms beyond Ne have that basis uncontracted, and SBKJC core potentials, after Huo and Kim (Chem. Phys. Lett. 319, 576). Ionisation from those cores is left out.", "on_G₀W₀'s_levels": "The same sum, on ωB97X-D3(BJ)'s orbitals in that basis, with their binding energies from PySCF's G₀W₀ (density-fitted, by analytic continuation), and with no level moved. Each estimates a band of the photoelectron spectrum, without spin–orbit coupling, though beyond about 20 eV a real band often breaks up into satellites. Levels that DFT puts deeper than 40 eV only keep DFT's energies, and are marked so. A level's make-up is Löwdin's, in the free atoms' orbitals.", "dipole_and_polarisability": "ωB97M-V without its VV10 term, in PySCF, with all electrons in x2c-TZVPPall and diffuse functions. The polarisability is the electronic part alone, from the dipole in small static fields."}, "checks_against_measurements": ["On 13 measured peak cross sections of main-group molecules (etchants, CO2 and halides of Si, Ga, Ge and Sn), BEB on Hartree–Fock's levels is off by a mean of 1.54 Å² (20.6%), and it misses the limits that were set beforehand (20% in values, 50% in their differences, and 85% of those with the right sign). Its mean signed error is -9.8%, and its largest is 3.71 Å². Its differences between related molecules are 38% off, and 10 of the 11 that are clearly not zero have the right sign. On those 13, BEB on G₀W₀'s levels is off by 22.7%, and misses the limits too. On 7 more (alcohols, oxides of nitrogen and C2H2), which are too few to judge, the two are off by 12.5% and 20.6%, or 16.1% and 19.5% with a rough value for SiMe4.", "The rates, and the cross sections away from the peak, aren't checked.", "On 240 measured photoelectron bands up to 20 eV, of 50 small closed-shell molecules with no metal (matched in order), G₀W₀ is off by a mean of 0.24 eV (1.6%) and at most 1.0 eV, which passes the limit of 3% that was set beforehand. On 58 measured first bands of closed shells, many with heavy atoms, G₀W₀ is off by a mean of 0.15 eV (1.3%) and at most 0.5 eV, which passes the limit of 3% that was set beforehand. Radicals' aren't checked.", "On 16 measured polarisabilities (of hydrides, halides, three metallocenes and OsO4), ωB97M-V is off by a mean of 0.31 Å³ (3.6%), which passes the limit of 6% that was set beforehand, as do its trends. It had no case like this one, so this counts as unchecked."], "vertical_ionisation_energy_eV": {"ωB97M-V": 10.52, "PBE0-D3(BJ)": 10.57, "r²SCAN-D4": 10.54, "B2GP-PLYP-D3(BJ)": 10.53, "CCSD(T)": 10.57}, "Hartree–Fock_orbitals_[binding_eV,kinetic_eV,electrons]": [[11.0, 13.5, 2, "moved to the ionisation energy"], [11.1, 12.8, 2], [13.1, 17.1, 2], [17.4, 82.6, 4], [17.9, 77.6, 4], [18.6, 80.9, 2], [19.5, 73.6, 2], [25.0, 10.2, 2], [42.6, 103.9, 4], [715.1, 1013.4, 4]], "BEB_cross_section_Å²": {"12 eV": 0.407, "15 eV": 1.56, "20 eV": 3.35, "30 eV": 6.06, "50 eV": 8.14, "70 eV": 8.57, "100 eV": 8.34, "200 eV": 6.71, "500 eV": 4.03, "1000 eV": 2.47}, "its_peak": {"eV": 74, "Å²": 8.58}, "BEB_rate_coefficient_for_Maxwellian_electrons_m³_per_s": {"kT = 2 eV": {"value": 2.3e-16, "with_the_methods'_highest_and_lowest_ionisation_energies": [2.2e-16, 2.3e-16]}, "kT = 3 eV": {"value": 1.9e-15, "with_the_methods'_highest_and_lowest_ionisation_energies": [1.9e-15, 1.9e-15]}, "kT = 5 eV": {"value": 1.2e-14, "with_the_methods'_highest_and_lowest_ionisation_energies": [1.2e-14, 1.2e-14]}, "kT = 10 eV": {"value": 6.2e-14, "with_the_methods'_highest_and_lowest_ionisation_energies": [6.1e-14, 6.2e-14]}}, "on_G₀W₀'s_levels": {"G₀W₀_levels_[binding_eV,kinetic_eV,electrons,make-up]": [[10.9, 14.0, 4, "94% I 5p"], [12.7, 23.1, 2, "72% I 5p"], [15.4, 83.5, 4, "98% F 2p"], [15.9, 75.5, 4, "90% F 2p"], [16.6, 82.2, 2, "96% F 2p"], [17.6, 71.3, 2, "83% F 2p"], [21.9, 10.3, 2, "83% I 5s"], [36.8, 104.7, 4, "89% F 2s"], [673.4, 1012.9, 4, "100% F 1s", "DFT's"]], "BEB_cross_section_Å²": {"12 eV": 0.37, "15 eV": 1.51, "20 eV": 3.62, "30 eV": 6.6, "50 eV": 8.88, "70 eV": 9.35, "100 eV": 9.11, "200 eV": 7.33, "500 eV": 4.4, "1000 eV": 2.7}, "its_peak": {"eV": 74, "Å²": 9.36}, "BEB_rate_coefficient_for_Maxwellian_electrons_m³_per_s": {"kT = 2 eV": 2.2e-16, "kT = 3 eV": 1.9e-15, "kT = 5 eV": 1.3e-14, "kT = 10 eV": 6.6e-14}, "agreement": "Its first level, at 10.78 eV, is within 1% of ωB97M-V's vertical ionisation energy without its spin–orbit shift. Its peak is 9% above that on Hartree–Fock's levels, and its rate at kT = 3 eV is 1% above theirs."}, "in_ωB97M-V": {"dipole_moment_D": 1.13, "mean_polarisability_Å³": 8.16}, "atoms_in_ωB97X-D3(BJ)_Å": "Al 0.000 0.000 0.000; F 0.438 -0.980 -1.238; F -0.014 1.619 -0.257; I -0.606 -0.916 2.147", "run_times": ["ωB97X-D3(BJ) relaxations of a neutral species, with its vibrations, and its single points in four functionals and with spin–orbit coupling, and its ions at that structure, its Hartree–Fock orbitals and its dipole in small fields, in PySCF (4 atoms): 265 s on 4 vCPUs (AMD EPYC).", "ωB97X-D3(BJ) single points of a neutral and its cation, with the neutral's Hartree–Fock orbitals and G0W0 levels, in PySCF (4 atoms): 44 s on 4 vCPUs (Intel Xeon)."]}